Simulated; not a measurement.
{"formula": "TaRu2Zn", "space_group": "P4/mmm", "property": "relaxed structure and formation energy", "method": {"name": "r²SCAN", "program": "dft", "known_error": "On alloys and other crystals with few anions or none in our tests, it missed measured formation enthalpies by 0.05 eV per atom and volumes by 1.5% on average. Its competing phases and elements may have used any of our builds. Put on one zero, their energies agreed within 0.13 meV per atom in nine of ten, but about one magnetic run in fifty ended in another state."}, "notes": ["A learned potential took the relaxation's first steps, and DFT finished it. No distortion of lower symmetry was looked for, except any that an order of spins or orbitals brings, so the crystal may be unstable against one.", "The values with spin–orbit coupling rest on a further run, with no atom moved. All the others leave it out.", "The hull is built from a list of measured and predicted phases of these elements, in the same method. Most of those were relaxed by a learned potential and then loosely by DFT, which in a few left the potential's cell as it was.", "In our tests the cohesive energies of 22 transition metals missed by 0.4 eV per atom on average, and a compound carries its elements' errors in proportion.", "The states at the Fermi level are averaged over about 0.1 eV.", "The formation energy is relative to bcc Ta, hcp Ru and hcp Zn."], "values": {"formation_energy_eV_per_atom": -0.346, "energy_above_hull_meV_per_atom": 62, "cohesive_energy_eV_per_atom": 5.85, "band_gap_eV": 0.0, "states_at_fermi_level_per_eV_per_atom": 0.58, "unenhanced_sommerfeld_coefficient_mJ_per_K2_per_mol_of_atoms": 1.38, "density_g_per_cm3": 12.9, "volume_Å3_per_atom": 14.44, "magnetic_order": "none", "formation_energy_with_spin_orbit_eV_per_atom": -0.349, "band_gap_with_spin_orbit_eV": 0.0, "states_at_fermi_level_with_spin_orbit_per_eV_per_atom": 0.6, "dimensions_of_bonding": 3, "is_polar": false, "nearest_neighbours_Å": {"Ru–Zn": 2.66, "Ta–Ru": 2.66}, "neighbours": {"Ta": "8 Ru at 2.66 Å, 4 Zn at 3.02 Å and 2 Ta at 3.17 Å", "Ru": "4 Ta at 2.66 Å, 4 Zn at 2.66 Å and 6 Ru (4 at 3.02 and 2 at 3.17 Å)", "Zn": "8 Ru at 2.66 Å and 4 Ta at 3.02 Å"}, "shortest_distances_of_other_pairs_Å": {"Zn–Zn": 3.17}, "lowest_mixture_of_other_formulas": [{"formula": "Ta2Ru3Zn", "space_group": "P4/mmm", "share_of_atoms": 0.75, "formation_energy_eV_per_atom": -0.466, "structure_is_from": "Alexandria"}, {"formula": "RuZn3", "space_group": "I4/mmm", "share_of_atoms": 0.167, "formation_energy_eV_per_atom": -0.175, "structure_is_from": "the Materials Project"}, {"formula": "Ru", "share_of_atoms": 0.083}], "energy_above_that_mixture_meV_per_atom": 33}, "structure": {"cell": {"a": 4.265, "c": 3.174}, "sites": [["Ta", "1a", 0, 0, 0], ["Ru", "2e", 0, 0.5, 0.5], ["Zn", "1c", 0.5, 0.5, 0]], "relaxed_in": "r²SCAN", "before_relaxation": {"source": "a calculated one from the Open Quantum Materials Database", "space_group": "P4/mmm", "cell": {"a": 4.292, "c": 3.207}, "sites": [["Ta", "1a", 0, 0, 0], ["Ru", "2e", 0, 0.5, 0.5], ["Zn", "1c", 0.5, 0.5, 0]]}}, "notes_on_the_results": {"notes": ["The crystal lies 62 meV per atom above another structure of this formula, one from OQMD in space group P4/mmm too but with its atoms arranged differently. That structure has a formation energy of −0.408 eV per atom and 14.5 Å³ per atom, and is listed with 4 atoms in its primitive cell. On its own mesh of k-points, that structure's gap is zero in r²SCAN.", "No lower state came from starting with parallel or opposed spins. The first, coarse run had moments, which died in the relaxation."]}, "run_times": {"relaxation_and_ground_state": ["The learned potential PET-MAD, first guess at the structure, which DFT may not use (4 atoms): 7 s on 4 vCPUs (AMD EPYC).", "r²SCAN single point, 10 runs: from 7 s (4 atoms, 512 k-points, light settings) to 23 s (8 atoms, 256 k-points, spin-polarised, light settings) on 4 vCPUs (Intel Xeon), summing to 2.2 min.", "r²SCAN relaxation, 2 runs (4 atoms, 648 k-points, spin-polarised, 5 steps): 17 to 22 s each on 4 vCPUs (Intel Xeon).", "r²SCAN relaxation (4 atoms, 3,630 k-points, 5 steps): 15 s on 16 vCPUs (Intel Xeon).", "r²SCAN single point with band energies (4 atoms, 768 k-points, bands at 333 k-points): 12 s on 4 vCPUs (Intel Xeon).", "r²SCAN single point with density of states (4 atoms, 2,662 k-points): 26 s on 4 vCPUs (Intel Xeon).", "r²SCAN+SOC single point with density of states (4 atoms, 2,662 k-points): 25 s on 16 vCPUs (Intel Xeon).", "Together these used 25 vCPU-minutes."]}}